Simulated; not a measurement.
{"title": "Selective deposition: a molecule's loss from a full layer of SiH₃(nBu) [butylsilane] on bare W(110), by heat", "notation": "A star marks what is bound to the surface. Where an atom or a bond is called the face's, it may be the layer's.", "scope": "Only a few sorts of loss were searched, and “the by-product” is whatever leaves the layer. The molecule's going back as it came isn't among them. What a scission leaves on the metal wasn't followed further. No other isomer of what leaves was searched.", "series": [{"series": "Selective deposition: a molecule's loss from a layer of SiH₃(nBu) [butylsilane] on each surface, by heat", "what_changes": "the surface"}, {"series": "Selective deposition: a molecule's loss from a layer of each inhibitor on bare W(110), by heat", "what_changes": "the inhibitor"}], "method": {"slab": "The slab was cut from the bulk crystal, with 4 atomic layers. The lowest 2 are held at the bulk's places. Its pattern was then repeated in a wider cell. It carries a layer of SiC₄H₁₁ from SiH₃(nBu), held by Si–W bonds (SiH₃(nBu) → SiC₄H₁₁* + ½ H₂), with 7 in the cell, or 4.7 per nm². Learned potentials proposed that packing, and it's full by our own criterion. For each sort of loss up to three molecules were tried, from the half that the potential finds better held (or the nearest pairs, for a disulfide), and the easiest is given. A weaker one may go sooner, and the last ones later. For this record DFT relaxed all but the 42 held atoms of the slab's 196 (W₈₄Si₇C₂₈H₇₇), in a periodic cell of 12.94 by 12.94 Å at 118° (1.48 nm²) that is 30 Å high.", "dft": "Plane-wave PAW DFT, with a cutoff of 510 eV (around which the plane waves fade out), a 2×2 mesh of k-points shifted from Γ by 0.5 and 0.5 of a step, Gaussian smearing of 0.2 eV and a dipole correction. Structures were converged on r²SCAN+rVV10's own forces, to 0.03 eV/Å unless a doubt says otherwise, by our optimiser, in which a learned potential only chooses the next point. Each energy is then a single point with a search for lower electronic states, magnetic ones included. The values in optB88-vdW, rev-vdW-DF2 and RPBE are such single points on r²SCAN+rVV10's structures, and not those methods' own minima or saddles. RPBE has no dispersion term, so can put a state that dispersion binds, as it does a large adsorbed molecule, far too high.", "search_for_reactions": "The sorts of reaction were chosen by rule, from the molecule's groups and the face's sites. Each was searched with the potential PET-MAD (PET-MAD-S 1.6, learned from r²SCAN without spin), with D3(BJ) added, from many conformers at a few sites of each kind, by climbing from half-made bonds and by driving them. DFT followed the likeliest paths of the likeliest sorts, going by their tops and by how firmly their products are held. A product is its own path's, and a lower one may lie at another site. A saddle has a negative curvature in DFT, and was followed down on both sides. No barrier was searched for between the layer and a path's own start. A lower path, or another reaction altogether, may exist.", "warnings": "The optimiser's points go through the program's interface for dynamics, which can warn of a trajectory's energy whenever the search jumps to an unrelated structure. A real change of electronic state at a given structure shows against its single point, and is then listed as a doubt.", "states": "All of these are r²SCAN+rVV10's, unless a key names another method. An atom's number is its place in the cell, and a bonded neighbour is any atom within about 1.3 times the sum of the covalent radii, which at a saddle can be a mere contact. Energies count from the surface before the step, with any arriving gas far away. An imaginary wavenumber is from DFT's curvature along a direction that the optimiser's model gave, so its size is a lower limit. The dipole is the whole cell's, and is positive where its positive end is on top. Lists of vibrations hold the other atoms still, and so can give a smaller imaginary one. Positions are those of the molecule and the atoms that hold it, with the vacuum along +z."}, "known_errors": ["This method's transition states missed our check against measurements: r²SCAN+rVV10 put 18 of 19, mostly of small molecules on silicon and metals, lower against the gas than experiments do, and was off by 0.38 eV on average (76% of their mean size, or 3.7 decades in a rate at 250 °C), and rev-vdW-DF2 by 0.30 eV (59%). A second check judged r²SCAN+rVV10's mean errors by pass marks that we fixed beforehand. Its measurements are mostly of small molecules, and its desorptions mostly of weakly bound ones, near 200 K. The 55 free-energy barriers to desorption from metals were 22% off, mostly too high, which passes, but is no better than guessing one value for all (rev-vdW-DF2 was 30% off, mostly too low, and misses). Without Au and Ag r²SCAN+rVV10's error is 32%, which would miss. The 31 on bare oxides and graphite were 18% off, which passes (rev-vdW-DF2 was 29% off, and misses). The 20 prefactors of desorption were 1.5 decades off, mostly too high, which only just passes, but is no better than guessing one value for all. The 16 free-energy barriers to a first reaction on metals were 26% off, mostly too low, which misses (rev-vdW-DF2 was 26% off, mostly too low, and misses). The 14 free-energy barriers to a layer's decomposition on metals were 51% off, mostly too high, which misses, and is no better than guessing one value for all (rev-vdW-DF2 was 50% off, and misses). The worst was four times too high, in a perfect layer that left its fragments no free site, and 3 more layers gave no value. The 10 chances that a precursor reacts at a collision were 4.2 decades off, too high in 8, which misses, and is no better than guessing one value for all (rev-vdW-DF2 was 4.0 decades off, too high in 8, and misses). About half of those references are our estimates from the dose that saturates a face, whereas the calculation is for its best site. The 12 chances that H₂ or CH₄ reacts at a collision with a metal were 1.6 decades off, too high in 12, which passes (rev-vdW-DF2 was 1.0 decades off, too high in 10, and passes). The 43 full layers' densities were 27% off, which misses. On metals the outcome was right for 42 of 43 molecules that react on heating, and 18 of 27 that leave whole, which misses. Another 5 of its slowest cases hadn't ended. No rate was checked for a precursor of Mo, Ru or Hf, on a native oxide, or for any precursor on a layer.", "Outside the rates, energies are electronic ones, extrapolated to no smearing, with no zero-point, thermal or entropy terms and no spin–orbit coupling. They hold for this slab and coverage, and the slab's size wasn't varied for this case.", "The layer is one small, perfect patch, and its neighbours' rearranging adds noise to every energy. A molecule beside a gap, a step or an earlier loss may go much sooner. One that has made further bonds to the face or to its neighbours, which this layer leaves out, may go much later.", "These are calculated steps on ideal slabs, and no forecast of whether or where a film grows, even where the methods agree. A rule that we built on such steps called 22 of 50 published cases of selective deposition rightly (44%), where always saying “no selectivity” gets 25."], "doubts": ["Some of these results are doubtful; see the notes after them."], "reactions": [{"sort": "Si–C scission", "equation": "C₄H₁₁Si* → C₄H₉* + H₂Si*", "reacting_bonds": {"where_the_path's_search_began": "with the C brought to a W atom bonded to one Si and ten W, for the first molecule that was tried", "bonds_to_break": ["Si133–C139"], "pairs_that_the_search_drew_together": ["C139–W84"]}, "outcome": "One saddle was found on the path.", "doubts": ["Some of these results are doubtful; see the notes after them."], "values": [{"quantity": "energy of the highest saddle, from the surface before it", "eV": {"r²SCAN+rVV10": 2.19, "optB88-vdW": 2.07, "rev-vdW-DF2": 2.04, "RPBE": 2.53}, "agreement": "The slab's 3 methods with dispersion agree on the sign, and span 0.15 eV, or 7% of r²SCAN+rVV10's value. RPBE, without dispersion, has the same sign as r²SCAN+rVV10."}, {"quantity": "reaction energy with all the products on the surface, from the surface before it", "eV": {"r²SCAN+rVV10": 1.71, "optB88-vdW": 1.59, "rev-vdW-DF2": 1.58, "RPBE": 2.06}, "agreement": "The slab's 3 methods with dispersion agree on the sign, and span 0.13 eV, or 8% of r²SCAN+rVV10's value. RPBE, without dispersion, has the same sign as r²SCAN+rVV10."}], "states": [{"state": "the path's start", "is": "a minimum", "energy_eV": 0.92, "lengths_Å": {"Si133–C139": 1.9, "C139–W84": 2.99}, "other_bonds_since_the_reactants": "W67–Si85 and Si85–Si133 formed, and W67–H134, W78–Si85 and W84–Si133 parted"}, {"state": "the saddle", "is": "a saddle", "energy_eV": 2.19, "lengths_Å": {"Si133–C139": 2.49, "C139–W84": 2.32}, "imaginary_wavenumber_per_cm": 217, "bonded_neighbours_Å": {"W84": "C139 2.32, 10 W at 2.71 to 3.29, Si133 3.17", "Si133": "H134 1.49, H135 1.72, W67 2.39, W68 2.45, W72 3.15, W84 3.17", "C139": "H148 1.10, H147 1.11, C138 1.52, W84 2.32"}, "bader_charges_e": {"W84": 0.42, "Si133": 1.15, "C139": -0.42}, "work_function_eV": 3.41, "dipole_e_Å": 1.33, "other_bonds_since_the_reactants": "W67–Si85 and W72–Si133 formed, and W67–H134, W78–Si85 and W84–Si133 parted"}, {"state": "the path's end", "is": "a minimum", "energy_eV": 1.71, "lengths_Å": {"Si133–C139": 3.34, "C139–W84": 2.24}, "bonded_neighbours_Å": {"W84": "C139 2.24, 10 W at 2.72 to 3.27", "Si133": "H134 1.49, H135 1.71, W68 2.47, W67 2.49, W72 2.56", "C139": "H147 1.10, H148 1.10, C138 1.52, W84 2.24"}, "bader_charges_e": {"W84": 0.45, "Si133": 1.04, "C139": -0.35}, "work_function_eV": 3.48, "dipole_e_Å": 1.28, "other_bonds_since_the_reactants": "W67–Si85 and W72–Si133 formed, and W67–H134, W78–Si85 and W84–Si133 parted"}], "vibrations_at_its_top": {"method": "r²SCAN+rVV10, harmonic, with imaginary wavenumbers written as negative", "moving_atoms": "CH4Si", "zero_point_energy_less_the_reactants_eV": -0.07, "wavenumbers_per_cm": [2979, 2800, 2156, 1649, 1408, 1117, 1021, 993, 770, 698, 642, 485, 441, 405, 372, 280, 249, -204]}, "positions_Å": {"the saddle": "W67 5.22 -0.59 12.68; W68 5.02 2.24 12.62; W72 7.69 0.58 12.72; W84 2.57 1.12 12.86; Si133 5.19 0.82 14.61; H134 5.59 0.97 16.04; H135 5.18 2.53 14.42; C138 2.73 2.03 16.22; C139 2.76 0.93 15.16; H147 3.49 0.18 15.53; H148 1.87 0.30 15.25", "the path's end": "W67 5.22 -0.57 12.73; W68 5.00 2.21 12.64; W72 7.72 0.56 12.73; W84 2.52 1.11 12.86; Si133 5.96 0.97 14.54; H134 6.14 1.11 16.01; H135 5.21 2.50 14.43; C138 2.77 2.05 16.12; C139 2.66 0.94 15.08; H147 3.56 0.32 15.20; H148 1.83 0.28 15.35"}, "notes_on_the_results": {"doubts": ["The path's start lies 0.92 eV above the surface before the step. No path up to it was converged, so a higher saddle may lie there."]}}], "rates": {"about": "Rates are by transition-state theory, from each named method's energies on r²SCAN+rVV10's structures, with a value for each temperature. The spread is the range of the methods' logarithms. rev-vdW-DF2 and optB88-vdW are close kin, so their agreement shows little. Gases are ideal, with their translation, rigid rotation, symmetry number and spin. Calculated vibrations are r²SCAN+rVV10's harmonic ones, of the whole molecule and of the surface's light atoms that it engages. A small imaginary one counts as real, and any under 50 cm⁻¹ is raised to that. Estimated vibrations come from a rule of ours, which turns a gas's rigid motions into soft vibrations and is fitted to calculated ones, so their prefactors are only typical ones. On 919 calculated states, most of them outside that fit, it misses the free energy's thermal part by 12% on average (about 13-fold in a rate at 280 °C), and by far more with bulky ligands, so it's shifted to match a like calculated state where there is one. “At once” marks a constant over kT/h, about 10¹³ s⁻¹, where this theory fails and no spread is given. A reaction's rate is how fast an unreacted site is converted for good, if that were its only reaction. A product can fall back until its by-product leaves, or until a further step uses it up, which is assumed to take a second. Only the time that a site spends unreacted is counted, so a rate can exceed that step's. Tunnelling, other conformers and a weakly bound molecule's free gliding are left out, so the spread isn't the whole error. These are single steps on an ideal face, and not rates of growth.", "celsius": [150, 250, 350, 450], "reactions": [{"equation": "C₄H₁₁Si* → C₄H₉* + H₂Si*", "note": "By r²SCAN+rVV10 at 150 °C its product mostly falls back, so its rate rests on the assumed further step, and would be higher if that is quicker, as when its parts move apart on the metal or one of them desorbs.", "vibrations": "calculated and estimated", "over_its_transition_state": {"log10_prefactor_per_second_at_250_C": 13.4, "arrhenius_activation_energy_eV_at_250_C": {"r²SCAN+rVV10": 2.16, "rev-vdW-DF2": 2.01, "optB88-vdW": 2.04}, "log10_rate_constant_per_second": {"r²SCAN+rVV10": [-12.3, -7.4, -4.1, -1.6], "rev-vdW-DF2": [-10.6, -6.0, -2.9, -0.6], "optB88-vdW": [-10.8, -6.2, -3.1, -0.8], "spread": [1.7, 1.4, 1.2, 1.0]}}, "log10_reverse_rate_constant_per_second": {"r²SCAN+rVV10": [7.9, 9.0, 9.7, 10.2], "rev-vdW-DF2": [8.2, 9.2, 9.9, 10.4], "optB88-vdW": [8.0, 9.0, 9.7, 10.3], "spread": [0.3, 0.2, 0.2, 0.2]}, "log10_rate_of_first_reaching_its_product_per_site_per_second": {"r²SCAN+rVV10": [-12.3, -7.4, -4.1, -1.6], "rev-vdW-DF2": [-10.6, -6.0, -2.9, -0.6], "optB88-vdW": [-10.8, -6.2, -3.1, -0.8], "spread": [1.7, 1.4, 1.2, 1.0]}, "log10_rate_per_site_per_second": {"r²SCAN+rVV10": [-20.2, -16.4, -13.8, -11.9], "rev-vdW-DF2": [-18.7, -15.2, -12.7, -11.0], "optB88-vdW": [-18.8, -15.2, -12.8, -11.1], "spread": [1.5, 1.2, 1.1, 0.9]}}]}, "notes_on_the_results": {"doubts": ["In C₄H₁₁Si* → C₄H₉* + H₂Si* nothing was followed to the gas. Its products lie where the path ended, which may be far above their lowest places. So the molecule may decompose nearly as fast as it crosses that top."]}, "run_times": ["r²SCAN+rVV10 relaxation, with the learned potential PET-MAD choosing the steps (196 atoms): 172 s on 16 vCPUs (AMD EPYC).", "r²SCAN+rVV10 single point, with a search for lower electronic states, 4 runs (196 atoms): 915 to 1,944 s each on 16 vCPUs (AMD EPYC, Intel Xeon).", "search for the step's paths with the learned potential PET-MAD and D3(BJ) (196 atoms): 5,042 s on 32 vCPUs (Intel Xeon).", "r²SCAN+rVV10 search for saddles and their ends in the DFT code, with the learned potential PET-MAD choosing the steps (196 atoms): 2,672 s on 16 vCPUs (AMD EPYC).", "rev-vdW-DF2 single point, with a search for lower electronic states (196 atoms): 640 s on 16 vCPUs (AMD EPYC).", "optB88-vdW single point, with a search for lower electronic states (196 atoms): 559 s on 16 vCPUs (AMD EPYC).", "RPBE single point, with a search for lower electronic states (196 atoms): 1,018 s on 16 vCPUs (AMD EPYC).", "rev-vdW-DF2 single points on 2 structures in the DFT code, with a search for lower electronic states (196 atoms): 2,049 s on 16 vCPUs (Intel Xeon).", "optB88-vdW single points on 2 structures in the DFT code, with a search for lower electronic states (196 atoms): 3,831 s on 16 vCPUs (Intel Xeon).", "RPBE single points on 2 structures in the DFT code, with a search for lower electronic states (196 atoms): 1,044 s on 16 vCPUs (AMD EPYC).", "r²SCAN+rVV10 force constants by finite differences in the DFT code, 4 runs (196 atoms): 1,481 to 3,711 s each on 16 vCPUs (AMD EPYC, Intel Xeon)."]}